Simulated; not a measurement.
{"formula": "Y2ScZn3", "space_group": "P4/mmm", "property": "optical response and colour of a metal", "method": {"name": "r²SCAN", "program": "dft", "known_error": "In our tests on 21 metals, its reflectance near 633 nm missed the measured one by 4 percentage points in the median, but by 19 to 28 in copper, TiN and AuAl₂, and in an earlier test by 38 in VN."}, "notes": ["The spectrum is that of independent particles, without local fields or spin–orbit coupling. The free electrons' damping isn't calculated, but taken as 0.1 eV. The transitions between bands are smeared by 0.1 eV, and their lifetimes, which would smooth peaks and dips, are left out.", "A reflectance is a flat surface's at normal incidence, and the colour is that of its mirror reflection in daylight. They and ε are means over polarisations. The film is free-standing and has that mean ε, and the sunlight is AM1.5G. The sphere is far smaller than the wavelength, and a value for a range is a mean over photon energy. The dip is the lowest clear local minimum from 390 to 750 nm, and its place is only rough.", "The lowest plasmon is taken as the first energy at which ε₁ rises through zero with an ε₂ under 2, or under 5 if that zero is sharp. The strongest peak of energy loss can lie far higher. Over 8 eV ε₁ often grazes zero, so the plasmon can be many eV wide, and another zero could have counted. Its energy hasn't been tested against measurement."], "structure": {"cell": {"a": 3.483, "c": 10.489}, "sites": [["Y", "2g", 0, 0, 0.3261], ["Sc", "1a", 0, 0, 0], ["Zn", "1d", 0.5, 0.5, 0.5], ["Zn", "2h", 0.5, 0.5, 0.145]], "relaxed_in": "r²SCAN", "starting_structure": "a calculated one from the Alexandria database"}, "values": {"unscreened_plasma_energy_of_free_electrons_eV": 4.03, "least_unscreened_plasma_energy_over_polarisations_eV": 3.47, "polarisation_of_plasmon_and_onset": "across c", "lowest_plasmon_eV": 12.91, "interband_onset_eV": null, "reflectance_percent": {"450 nm": 48, "550 nm": 49, "633 nm": 48, "650 nm": 48}, "permittivity_at_633_nm": {"ε1": 4.0, "ε2": 18}, "dip_in_reflectance": {"wavelength_nm": 410, "reflectance_percent": 45}, "interband_ε2": {"0.5 eV": 20, "0.75 eV": 7.9, "1 eV": 10, "1.25 eV": 19, "1.5 eV": 20, "2 eV": 18, "3 eV": 12, "5 eV": 5.1}, "colour_CIELAB": {"L*": 76, "a*": -1, "b*": 2, "C*": 2}, "sunlight_absorbed_by_an_opaque_piece_percent": 48, "daylight_through_a_10_nm_film_percent": 26, "width_of_hyperbolic_range_eV": 0.0, "absorption_of_a_small_sphere_in_water_um2_per_um3": {"400 to 700 nm": 16, "700 to 1350 nm": 6.7}, "mean_interband_ε2_from_800_to_2500_nm": 14}, "ground_state": {"method": "r²SCAN", "program": "dft", "energy_above_hull_meV_per_atom": 9, "magnetic_order": "none"}, "notes_on_the_results": {"notes": ["The free electrons' plasma energy is 4.03 eV (4.3 across c and 3.5 along c). The plasmon is given for light polarised across c, where the crystal conducts best. That polarisation's ε₁ first rises through zero at 0.94 eV, but with an ε₂ of 10 that is too damped to count as a plasmon. The lowest zero that is sharp, or has little loss, is the plasmon at 12.91 eV.", "Up to 8 eV, the mean ε₂ of the transitions between bands has local peaks of 20 at 1.4 eV and 7.8 at 6.2 eV. For light polarised across c, the ε₂ of the transitions between bands is already over 1 at 0.3 eV, the lowest energy that is looked at, so no onset is given. A clear window, in which it stays under 1 just above the plasmon, is looked for only where the plasmon lies under 5 eV.", "Between 0.5 and 5 eV, a small sphere of it in water absorbs with its most prominent peak at 4.96 eV, where its cross-section for each volume is 96 μm² per μm³ and ε is −1.9 + 4.0i for the polarisation that absorbs most. The sphere's plasmon needs ε₁ near −3.5 and a small ε₂.", "From 5.22 eV to 6.22 eV, ε₁ is negative for one polarisation and positive for another, and that is the widest of several such stretches. But to count as hyperbolic it has to be larger in size than ε₂ in both, and no such range is 0.05 eV wide. Within that stretch it comes nearest at 6.04 eV, where ε is −1.6 + 6.5i across c and 1.2 + 6.9i along c."]}, "run_times": {"this_property": ["r²SCAN single point with independent-particle optics (6 atoms, 486 k-points, 88 bands, k·p interpolation between the k-points): 47 s on 4 vCPUs (AMD EPYC)."]}}